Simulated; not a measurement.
{"formula": "Sc6Sn2As", "space_group": "P-62m", "property": "a calculation that gave no result", "of": {"calculation": "magnetocrystalline anisotropy", "settings": {"functional": "r2SCAN", "self-consistent": false}}, "method": {"name": "magnetocrystalline anisotropy, for the crystal as relaxed in r²SCAN", "program": "dft"}, "notes": ["The remaining notes are on the crystal's structure and ground state.", "r²SCAN can give a metal moments that are too large, or that the real one lacks, and can choose the wrong order."], "structure": {"cell": {"a": 7.709, "c": 3.916}, "sites": [["Sc", "3f", 0.2498, 0, 0], ["Sc", "3g", 0.6011, 0, 0.5], ["Sn", "2c", "1/3", "2/3", 0], ["As", "1b", 0, 0, 0.5]], "relaxed_in": "r²SCAN", "starting_structure": "a calculated one from the Alexandria database"}, "ground_state": {"method": "r²SCAN", "program": "dft", "energy_above_hull_meV_per_atom": 29, "magnetic_order": "ferromagnetic"}, "notes_on_the_results": {"notes": ["The anisotropy is not settled, since the spins' response to spin–orbit coupling could not be solved."]}, "run_times": {"this_calculation": ["r²SCAN single point with force-theorem magnetic anisotropy, stopped by an error (9 atoms, 250 k-points, spin-polarised): 43 s on 16 vCPUs (AMD EPYC)."]}}